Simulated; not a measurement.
{"formula": "Ba2PdO4", "space_group": "I4/mmm", "property": "Bader charges", "method": {"name": "r²SCAN, with Bader's analysis of the density", "program": "our DFT code", "known_error": "In our tests on over 100 crystals, our DFT code's and VASP's mean charges of an element differed by 0.01 e in the median, and by about 0.3 e at most, in perchlorates, where our DFT code's match a calculation with all the electrons."}, "notes": ["Sites are numbered by element in the order of the structure's list, and are given only where an element's atoms differ by 0.05 e or more.", "A Bader charge is not an oxidation state: in a salt it's usually smaller, and in an alloy it also counts how the atoms share the space.", "Our own script averages the atoms' charges, and gives any maximum of the density on a bond between two like atoms of a non-metal or metalloid to those atoms.", "Electrons between the atoms, as in an electride, count as an atom's unless the density has a maximum there.", "The remaining notes are on the crystal's structure and ground state.", "Without a U, r²SCAN can turn an insulating oxide or halide with moments into a metal.", "r²SCAN can give a metal moments that are too large, or that the real one lacks, and can choose the wrong order."], "caution": "The crystal's structure or ground state is in some doubt; see the notes after the results.", "structure": {"cell": {"a": 4.07, "c": 13.164}, "sites": [["Ba", "4e", 0, 0, 0.3573], ["Pd", "2a", 0, 0, 0], ["O", "4c", 0, 0.5, 0], ["O", "4e", 0, 0, 0.1544]], "relaxed_in": "r²SCAN", "starting_structure": "a calculated one from the Alexandria database"}, "values": {"mean_charges_e": {"Ba": 1.56, "Pd": 1.42, "O": -1.13}, "charges_of_unlike_sites_e": {"O1": -1.08, "O2": -1.19}, "mean_basin_volumes_Å3": {"Ba": 23.0, "Pd": 10.8, "O": 13.1}}, "ground_state": {"method": "r²SCAN", "program": "our DFT code", "energy_above_hull_meV_per_atom": 46, "magnetic_order": "ferromagnetic", "kind_of_order_is_decided_in_this_method": false}, "notes_on_the_results": {"notes": ["The remaining notes are on the crystal's structure and ground state.", "The magnetic order is undecided, since the lowest states are too close to rank with confidence."]}, "run_times": {"this_property": ["Our DFT code, r²SCAN single point with Bader charges (7 atoms, 784 k-points, spin-polarised): 45 s on 4 vCPUs (AMD EPYC)."]}}